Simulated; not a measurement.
{"formula": "Li2AgP2O7", "space_group": "C2/c", "property": "altermagnetism and spin splitting", "method": {"name": "r²SCAN", "program": "dft", "known_error": "Its classing of a given order agreed with a second analysis for all 137 antiferromagnets in our tests, and r²SCAN overstated the largest splitting by 40% in the one metal that we set against photoemission (Yang et al., arXiv:2405.12575)."}, "notes": ["These values belong to the calculated collinear order, which may well not be the real one, and another order would have others.", "In the calculated order, spins are opposed in all of the Ag–Ag pairs at 4.42 Å and in none at 5.06 Å. The real crystal's pattern can be another.", "The remaining notes are on the crystal's structure and ground state.", "r²SCAN can choose the wrong magnetic order, or give one to a crystal that really has none."], "caution": "Some of these results are doubtful; see the notes after them.", "structure": {"cell": {"a": 15.496, "b": 5.063, "c": 8.835, "beta": 115.65}, "sites": [["Li", "8f", 0.1913, 0.1433, 0.0515], ["Ag", "4a", 0, 0, 0], ["P", "8f", 0.1046, 0.3711, 0.3148], ["O", "4e", 0, 0.5087, 0.25], ["O", "8f", 0.1089, 0.1555, 0.4392], ["O", "8f", 0.1105, 0.2527, 0.1596], ["O", "8f", 0.1767, 0.4132, 0.8891]], "relaxed_in": "r²SCAN", "starting_structure": "a guess, made by putting other elements into another crystal's structure, and relaxing or resizing it with learned potentials"}, "values": {"is_altermagnet": true, "largest_spin_moment_within_a_sphere_μB": 0.49, "wave_type": "d", "mean_splitting_in_the_top_1_eV_of_filled_states_eV": 0.013, "mean_splitting_in_the_bottom_1_eV_of_empty_states_eV": 0.012, "largest_splitting_in_those_filled_states_eV": 0.062, "is_clearly_below_other_sorts_of_order": false, "best_other_order_less_best_altermagnet_meV_per_magnetic_atom": -0.2}, "ground_state": {"method": "r²SCAN", "program": "dft", "energy_above_hull_meV_per_atom": 0, "magnetic_order": "antiferromagnetic"}, "notes_on_the_results": {"notes": ["It is an altermagnet, of d-wave type. No translation or inversion takes one spin's atoms to the other's, but a twofold rotation does. So the two spins' bands are split, with a sign that changes across two surfaces through Γ. Of the orders that were searched, the best that isn't an altermagnet lies within 1 meV per Ag of it, which is too close to rank. That compares the best order of each sort on the structure and k-points of the search's rougher runs, and so leaves out what each gains by relaxing. An order that alternates from cell to cell is no altermagnet. For each of the 5 distinct ways to double the cell, the one that is most like this order was also run, with no atom moved from this order's own relaxed structure. The lowest of those, which alternates across the (110) planes, lies within 1 meV per Ag of it, which is too close to rank. The energy that is given for the best other order counts the lowest of the doubled cells too.", "The splittings leave out spin–orbit coupling, and are between each band and the same band of the other spin at its k-point. A mean splitting is over a mesh of 251 k-points that is skewed to keep off the planes where symmetry allows no splitting. The largest splitting found in the top 1 eV of the filled states is 0.062 eV, between −1.06 and −1.00 eV from the valence top, at a point near k = (0.67, 0.5, −0.33). Bands are paired in order of energy, which understates a splitting where they cross. Here k is in the reciprocal axes of the conventional cell.", "The remaining notes are on the crystal's structure and ground state.", "Without a U, the gap in r²SCAN of a compound with moments on an open d shell can be several times too narrow."]}, "run_times": {"this_property": ["r²SCAN single point with band energies (24 atoms, 135 k-points, bands at 125 k-points, spin-polarised): 64 s on 16 vCPUs (Intel Xeon).", "r²SCAN single point, 6 runs (spin-polarised): from 18 s (24 atoms, 72 k-points) to 1.9 min (48 atoms, 36 k-points) on 16 vCPUs, summing to 5.1 min.", "Together these used 99 vCPU-minutes."]}}